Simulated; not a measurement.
{"formula": "Ni2RuPt", "space_group": "I-4m2", "property": "magnetic ground state among collinear orders", "method": {"name": "r²SCAN", "program": "dft", "known_error": "On metals of V to Ni other than oxides and halides in our tests, it told rightly whether a magnet has a net moment or is an antiferromagnet in 82 of 96, made strong magnets' net moments 14% too large on average, and gave moments to 13 of 22 that have no magnetic order. Its competing phases and elements may have used any of our builds. Put on one zero, their energies agreed within 0.13 meV per atom in nine of ten, but about one magnetic run in fifty ended in another state."}, "notes": ["The moments are spins alone, and a site's is that within a sphere whose radius is about 0.4 of its atom's shortest bond.", "A label such as Ni1 counts that element's sites, in the structure's order.", "The values with spin–orbit coupling rest on a further run, with no atom moved and the spins started along c. All the others leave it out.", "The polarisation is averaged over about 0.1 eV.", "Moments that are too large can reverse the polarisation's sign, as they do in iron.", "In our tests r²SCAN made most magnetic metals' net moments too large, a few by over half. A weak moment can be several times too large, and even a large one may not be real."], "caution": "Some of these results are doubtful; see the notes after them.", "structure": {"cell": {"a": 3.649, "c": 7.519}, "sites": [["Ni", "2a", 0, 0, 0], ["Ni", "2c", 0, 0.5, 0.25], ["Ru", "2b", 0, 0, 0.5], ["Pt", "2d", 0, 0.5, 0.75]], "relaxed_in": "r²SCAN", "starting_structure": "a calculated one from the Alexandria database"}, "values": {"magnetic_order": "ferromagnetic", "kind_of_order_is_decided_in_this_method": true, "net_moment_μB_per_formula_unit": 1.35, "magnetisation_T": 0.32, "site_moments_μB": {"Ni1": 0.24, "Ni2": 0.59, "Ru": 0.49, "Pt": 0.11}, "spin_polarisation_at_fermi_level_percent": 9, "with_spin_orbit": {"sizes_of_spin_moments_μB": {"Ni": {"from": 0.24, "to": 0.56}, "Ru": 0.47}, "net_spin_moment_μB_per_formula_unit": 1.3}, "without_it_on_the_same_k_points": {"sizes_of_spin_moments_μB": {"Ni": {"from": 0.24, "to": 0.59}, "Ru": 0.49}, "net_spin_moment_μB_per_formula_unit": 1.36}, "list_of_orders": [{"order": "parallel spins", "energy_meV_per_magnetic_atom": 0}, {"order": "spins opposed in all of the Ni1–Ru pairs at 3.76 Å (0.3 μB on only half of the Ni)", "energy_meV_per_magnetic_atom": 5.3}, {"order": "spins opposed in all of the Ni2–Ni2 pairs at 3.65 Å (0.2 μB on only half of the Ni and no moment on Ru)", "energy_meV_per_magnetic_atom": 6.4}]}, "ground_state": {"method": "r²SCAN", "program": "dft", "energy_above_hull_meV_per_atom": 116}, "notes_on_the_results": {"notes": ["By their coarse meshes of k-points, the list's energies can be several meV off.", "DFT often gives a metal weak moments that the real one lacks, so this one's may not be real.", "This is the lowest state found from 13 collinear starts. The list's distances and energies, per magnetic atom, are from rougher runs with fewer k-points, on the structure relaxed from parallel spins. With the two compared states relaxed and with the full k-points, the best other state lies 6.9 meV per magnetic atom higher. The list leaves out further states, from +6.7 up. The atoms that count as magnetic here are half of the Ni and all of the Ru."]}}